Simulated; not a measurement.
{"formula": "CaMn(HAsO4)2·2H2O", "space_group": "P-1", "property": "magnetic ordering temperature, exchange couplings and magnons", "method": {"name": "r²SCAN+U+rVV10 (U = 1.7 eV on Mn) fit to collinear orders' energies, with a classical Monte Carlo", "program": "The DFT code and UppASD 6.0.2", "known_error": "On oxides and fluorides with a U it was mostly too low, and came within a quarter of the measured ordering temperature for 7 of 9 in our first test but only 1 of 11 in a second, where it gave 0.1 to 2 times the measured one, and it was far too high for a ferromagnetic iodide."}, "notes": ["The couplings are from the energies of collinear orders, with the relaxed crystal held. 17 runs were made, in cells of up to 80 atoms. The k-meshes have 12 to 24 points.", "The Curie–Weiss temperature is much rougher than an ordering temperature, and can have the wrong sign where couplings compete.", "A coupling's neighbours are the number of such pairs that an atom of its first site has, on average.", "With the same couplings, quantum spins S would have mean-field and Curie–Weiss temperatures (S + 1)/S times as large as these classical ones.", "With a U the couplings and magnons may still be too strong. Classical spins order too low, which can hide that in the temperature.", "The remaining notes are on the crystal's structure and ground state.", "In our tests on oxides of divalent Mn or Ni, the gap in r²SCAN with a U was mostly too narrow, by up to 1.8 eV.", "r²SCAN+U+rVV10 can choose the wrong magnetic order, or give one to a crystal that really has none."], "caution": "Some of these results are doubtful; see the notes after them.", "structure": {"cell": {"a": 6.938, "b": 7.566, "c": 8.389, "alpha": 83.77, "beta": 82.16, "gamma": 81.4}, "sites": [["Ca", "2i", 0.1297, 0.393, 0.1711], ["Mn", "2i", 0.3348, 0.6545, 0.4228], ["H", "2i", 0.1483, 0.1048, 0.9444], ["H", "2i", 0.2432, -0.0336, 0.6857], ["H", "2i", 0.2213, 0.0175, 0.104], ["H", "2i", 0.2924, 1.0176, 0.341], ["H", "2i", 0.4245, 0.716, 0.0524], ["H", "2i", 0.5013, 0.9267, 0.2643], ["As", "2i", 0.1662, 0.2696, 0.5799], ["As", "2i", 0.3654, 0.6324, 0.8185], ["O", "2i", 0.0546, 0.6291, 0.3456], ["O", "2i", 0.1365, 0.1196, 0.0593], ["O", "2i", 0.1602, 0.1925, 0.402], ["O", "2i", 0.1799, 0.5276, 0.9102], ["O", "2i", 0.2333, 0.092, 0.7214], ["O", "2i", 0.3072, 0.765, 0.6534], ["O", "2i", 0.341, 0.403, 0.5729], ["O", "2i", 0.3627, 0.9101, 0.2867], ["O", "2i", 0.4166, 0.7836, 0.9462], ["O", "2i", 0.4222, 0.5092, 0.205]], "relaxed_in": "r²SCAN+U+rVV10 (U = 1.7 eV on Mn)", "starting_structure": "a measured one from the Crystallography Open Database"}, "values": {"neel_temperature_K": null, "mean_field_temperature_K": 6.4, "curie_weiss_temperature_K": -9.8, "model_keeps_the_order": true, "magnon_bandwidth_meV": 0.78, "mean_spins_with_what_they_induce_μB": {"Mn": 5.0}, "chief_couplings": [{"pair": "Mn–Mn", "distance_Å": 3.31, "neighbours": 1, "spins": "opposed", "J_meV": -0.67}, {"pair": "Mn–Mn", "distance_Å": 5.45, "neighbours": 1, "spins": "parallel", "J_meV": -0.45}, {"pair": "Mn–Mn", "distance_Å": 6.94, "neighbours": 2, "spins": "opposed", "J_meV": -0.71}]}, "ground_state": {"method": "r²SCAN+U+rVV10", "program": "dft", "energy_above_hull_meV_per_atom": 10, "magnetic_order": "antiferromagnetic"}, "notes_on_the_results": {"notes": ["They are fitted to E = −Σ J e·e over pairs of unit vectors, so a positive J favours parallel spins. There are 6 couplings, out to 7.7 Å, which take in those of longer bonds. Of the couplings, 3 are too small to tell from none, and taken as none. The fit misses the energies by 0.04 meV per spin, where those energies span 2.2 meV per spin. So large a misfit could hide weak couplings that matter, so the results are rough.", "All of one atom's couplings add up to: Mn +1.65 meV. In such a sum each counts as positive where it favours this order. In the model, parallel spins lie 2.1 meV per spin above this order, with the structure held.", "In the model this order is stable against every small turn, so no spiral, canting or other order lies lower.", "In a classical Monte Carlo (UppASD) it orders at 0.17 K, against 6.4 K in mean field. Its couplings of over a twentieth of the strongest join the spins only into chains. The Monte Carlo's figure then rests on what little holds the order together, and on the shape of the sample that was simulated, so it isn't given as a value. Whether and where the real crystal orders would also depend on quantum fluctuations and on the anisotropy, which is left out.", "The magnons are from linear spin-wave theory without anisotropy, and the long waves depend too much on distant couplings to be settled."]}, "run_times": {"this_property": ["r²SCAN+U+rVV10 single point, 17 runs (spin-polarised): from 17 s (40 atoms, 24 k-points) to 35 s (80 atoms, 12 k-points) on 16 vCPUs, summing to 6.9 min.", "UppASD, classical Heisenberg Monte Carlo temperature scan with the model's ground state and spin waves (4 spins and 8 couplings per cell, supercells of some thousands of spins): 33 s on 16 vCPUs (AMD EPYC).", "Together these used 2.0 vCPU-hours."]}}